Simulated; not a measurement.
{"formula": "ZnBe3Se4", "space_group": "P-43m", "property": "Seebeck coefficient against doping and temperature", "of": {"carriers": "holes"}, "method": {"name": "Boltzmann equation at a constant relaxation time, on r²SCAN's bands with spin–orbit coupling", "program": "The DFT code and BoltzTraP2 26.3.1"}, "notes": ["BoltzTraP2 interpolated the bands from 88 k-points that symmetry leaves distinct, and misses further points near the edges by about 1 meV.", "Each mass is that of one parabolic band with as many holes and the same conductivity or Seebeck coefficient.", "While one sign of carrier conducts, the coefficient depends on how the relaxation time changes with energy, and not on its length. The second set of values has scattering in proportion to the density of states, which in doped crystals missed measurements by more, nearly always falling short, and sometimes had the wrong sign.", "Doping only moves the Fermi level in the static crystal's bands, which is crude at 10²¹ per cm³. Phonon drag and polarons are left out, and whether the crystal can be so doped or so heated isn't calculated.", "The remaining notes are on the crystal's structure and ground state.", "The gap in r²SCAN is typically 20 to 30% too narrow, by our tests."], "caution": "Some of these results are doubtful; see the notes after them.", "values": {"net_doping_per_cm3": [1e+18, 1e+19, 1e+20, 1e+21], "seebeck_coefficient_microvolt_per_K": {"300 K": [509, 314, 140, 47], "600 K": [613, 416, 228, 92], "900 K": [680, 482, 290, 133]}, "seebeck_coefficient_with_scattering_by_density_of_states_microvolt_per_K": {"300 K": [450, 256, 92, 22], "600 K": [546, 349, 164, 45], "900 K": [605, 407, 216, 70]}, "conductivity_over_relaxation_time_1e18_per_ohm_m_s": {"300 K": [0.041, 0.4, 3.9, 33], "600 K": [0.038, 0.38, 3.7, 33], "900 K": [0.036, 0.36, 3.5, 33]}, "fermi_level_below_the_valence_band_top_eV": {"300 K": [-0.09, -0.03, 0.06, 0.26], "600 K": [-0.23, -0.11, 0.02, 0.25], "900 K": [-0.41, -0.23, -0.04, 0.23]}, "conductivity_mass_in_electron_masses": {"300 K": [0.69, 0.7, 0.72, 0.84], "600 K": [0.75, 0.75, 0.76, 0.85], "900 K": [0.79, 0.79, 0.8, 0.86]}, "seebeck_mass_in_electron_masses": {"300 K": [1.1, 1.1, 1.2, 1.6], "600 K": [1.3, 1.3, 1.3, 1.6], "900 K": [1.4, 1.4, 1.5, 1.7]}, "highest_power_factor_over_relaxation_time_1e10_W_per_m_K2_s": {"300 K": 7.7, "600 K": 28, "900 K": 58}, "doping_at_that_power_factor_per_cm3": {"300 K": 2e+20, "600 K": 1e+21, "900 K": 1e+21}, "seebeck_coefficient_at_that_power_factor_microvolt_per_K": {"300 K": 113, "600 K": 92, "900 K": 133}, "with_a_coefficient_of_at_least_100_microvolt_per_K": {"highest_power_factor_over_relaxation_time_1e10_W_per_m_K2_s": {"600 K": 27}, "doping_at_that_power_factor_per_cm3": {"600 K": 8e+20}, "seebeck_coefficient_at_that_power_factor_microvolt_per_K": {"600 K": 101}}, "gap_of_these_bands_eV": 3.03}, "structure": {"cell": {"a": 5.293}, "sites": [["Zn", "1a", 0, 0, 0], ["Be", "3c", 0, 0.5, 0.5], ["Se", "4e", 0.2618, 0.2618, 0.2618]], "relaxed_in": "r²SCAN", "starting_structure": "a calculated one, made by putting other elements into a structure from the Materials Project or the Crystallography Open Database and relaxing it with the learned potential PET-OMat"}, "ground_state": {"method": "r²SCAN", "program": "dft", "energy_above_hull_meV_per_atom": 25, "magnetic_order": "none"}, "notes_on_the_results": {"notes": ["The bands have a gap of 3.03 eV, against a gap of 3.17 eV without spin–orbit coupling.", "Within 0.3 eV of their top, the valence bands have maxima at Γ (one valley, shared by 2 bands).", "The highest power factor is sought among the dopings of 10¹⁷ to 10²¹ per cm³ that give the coefficient the carriers' own sign, and leave the Fermi level within 0.5 eV of the gap. At 600 and 900 K it is still rising at one of those limits. At 600 K its coefficient is under 100 μV/K in size, so the carriers' own conduction of heat would leave a poor thermoelectric."], "on_the_method": {"known_error": "In our only tests with gaps over 1 eV in r²SCAN, on three oxides and TiCoSb, whose gaps reach 2.2 eV, it fell short of all 14 measured coefficients, typically by a third."}}, "run_times": {"this_property": ["r²SCAN+SOC single point with band energies (8 atoms, 54 k-points, bands at 19 k-points): 10 s on 4 vCPUs (AMD EPYC).", "r²SCAN+SOC single point with band energies, 2 runs (8 atoms, 54 k-points): 14 s (bands at 54 k-points) and 14 s (bands at 39 k-points) on 16 vCPUs (AMD EPYC).", "BoltzTraP2, band interpolation and Boltzmann transport (8 atoms, 16 bands, 88 irreducible k-points): 8 s on 4 vCPUs (AMD EPYC).", "BoltzTraP2, band interpolation and search for valleys (8 atoms, 16 bands, 88 irreducible k-points): 4 s on 4 vCPUs (AMD EPYC).", "Together these used 8.9 vCPU-minutes."]}}